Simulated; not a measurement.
{"material": "amorphous Ta₀.₈Y₀.₂O₂.₃ on 4H-SiC", "family": "amorphous insulators on GaN and silicon carbide", "design": {"channel": "4H-SiC", "host": "Ta", "guest": "Y", "share": 0.2, "nitrogen": 0}, "what": "one periodic stack of amorphous Ta₀.₈Y₀.₂O₂.₃ and 4H-SiC(0001), with two interfaces", "formula": "Ta24Y6C120H24O81Si120", "method": "Quenched from the melt with the learned potential PET-MAD, and partly relaxed in r²SCAN with the channel's inner planes held. The barriers use this stack's line-up, HSE06 edges for the channel, and dielectric-dependent PBE0 edges for the vibrating glass. The channel is two mirrored halves, whose backs are capped with hydrogen and face each other across a gap.", "check_against_measurements": {"summary": "Barriers for holes were compared with 18 photoemission values from three groups, mostly of simple oxides on GaN. A change of insulator within one group's values was 0.63 eV off, against 1.03 eV for predicting no change, but among the metal oxides alone it was hardly better than predicting no change. Barriers for electrons failed the same check (1.6 eV off, no better than no change), and oxynitrides, the interface's own dipole and the other properties are unchecked.", "properties": {"barrier for holes": {"bar": "missed, with an error in a change of 0.63 eV, where 0.5 was allowed and predicting no change gives 1.03", "least_change_taken_as_resolved": "0.65 eV"}}, "failed": {"barrier for electrons": "an error in a change of 1.63 eV, against a bar of 0.50 and 1.60 for predicting no change"}}, "known_limit": "Against 12 measured cases on GaN and SiC, ten of this method's conduction edges were within about 0.8 eV, as often high as low. MgO's was about 3 eV too low, and that of an oxide of Al and Ti 1.5 eV too high. So a change in the barrier for electrons between insulators was no better than predicting none.", "caveats": ["By our own rule, a cell is partly crystallised if its cations' strongest Bragg peak is over half a perfect crystal's. Glassy ones have 0.15 to 0.4 of it, and some lie between.", "The hybrid's gaps of these glasses can miss those of real films by about 2 eV either way. Silica's is 9.9 eV against a measured 8.9 (Afanas'ev and Stesmans, 2000), and MgO's barriers on GaN are 2.3 eV for holes and 0.1 for electrons, against a measured 1.2 and 2.8 (Supardan and colleagues, 2019)."], "quench_ps": 13.8, "partly_crystallised": false, "strongest_bragg_peak_of_the_cations": 0.453, "barriers_ev": {"electrons": 0.066, "holes": 2.368}, "r2scan_gap_at_one_k_point_ev": 2.376, "largest_force_left_ev_angstrom": 0.28, "structure_from_learned_potential": {"lattice_angstrom": [[9.228, 5.328, 0.0], [-9.228, 5.328, 0.0], [0.0, 0.0, 44.998]], "sites_fractional": [["Si", 0.9987, 0.5037, 0.6083], ["Si", 0.1675, 0.8344, 0.6085], ["Si", 0.0031, 0.0031, 0.6079], ["Si", 0.163, 0.3346, 0.6095], ["Si", 0.3274, 0.666, 0.6114], ["Si", 0.3311, 0.1713, 0.6094], ["Si", 0.4993, 0.4989, 0.612], ["Si", 0.6716, 0.8371, 0.6105], ["Si", 0.5001, 0.0051, 0.61], ["Si", 0.6672, 0.3331, 0.6083], ["Si", 0.8338, 0.6692, 0.6074], ["Si", 0.8312, 0.1676, 0.609], ["C", 0.1668, 0.6685, 0.5943], ["C", 0.3335, 0.0029, 0.5955], ["C", 0.1657, 0.1694, 0.5945], ["C", 0.334, 0.5025, 0.5966], ["C", 0.5005, 0.8349, 0.5982], ["C", 0.5005, 0.3353, 0.5956], ["C", 0.665, 0.6678, 0.596], ["C", 0.8346, 0.002, 0.5952], ["C", 0.6654, 0.1665, 0.5944], ["C", 0.8315, 0.5019, 0.5945], ["C", 0.0012, 0.8348, 0.5945], ["C", 0.9967, 0.3348, 0.5953], ["Si", 0.167, 0.6668, 0.553], ["Si", 0.3336, 0.0007, 0.5534], ["Si", 0.1666, 0.1673, 0.553], ["Si", 0.3337, 0.5007, 0.5541], ["Si", 0.4999, 0.8333, 0.5543], ["Si", 0.4998, 0.3339, 0.5535], ["Si", 0.6655, 0.6665, 0.5535], ["Si", 0.8334, 0.0003, 0.5532], ["Si", 0.6661, 0.1664, 0.5529], ["Si", 0.8329, 0.5003, 0.5528], ["Si", 0.0004, 0.8335, 0.5527], ["Si", 0.9994, 0.3335, 0.5533], ["C", 0.1667, 0.5, 0.5392], ["C", 0.3333, 0.8333, 0.5392], ["C", 0.1667, 1.0, 0.5392], ["C", 0.3333, 0.3333, 0.5392], ["C", 0.5, 0.6667, 0.5392], ["C", 0.5, 0.1667, 0.5392], ["C", 0.6667, 0.5, 0.5392], ["C", 0.8333, 0.8333, 0.5392], ["C", 0.6667, 1.0, 0.5392], ["C", 0.8333, 0.3333, 0.5392], ["C", 0.0, 0.6667, 0.5392], ["C", 0.0, 0.1667, 0.5392], ["Si", 0.1667, 0.5, 0.4971], ["Si", 0.3333, 0.8333, 0.4971], ["Si", 0.1667, 1.0, 0.4971], ["Si", 0.3333, 0.3333, 0.4971], ["Si", 0.5, 0.6667, 0.4971], ["Si", 0.5, 0.1667, 0.4971], ["Si", 0.6667, 0.5, 0.4971], ["Si", 0.8333, 0.8333, 0.4971], ["Si", 0.6667, 1.0, 0.4971], ["Si", 0.8333, 0.3333, 0.4971], ["Si", 0.0, 0.6667, 0.4971], ["Si", 0.0, 0.1667, 0.4971], ["C", 0.1667, 0.6667, 0.4831], ["C", 0.3333, 0.0, 0.4831], ["C", 0.1667, 0.1667, 0.4831], ["C", 0.3333, 0.5, 0.4831], ["C", 0.5, 0.8333, 0.4831], ["C", 0.5, 0.3333, 0.4831], ["C", 0.6667, 0.6667, 0.4831], ["C", 0.8333, 0.0, 0.4831], ["C", 0.6667, 0.1667, 0.4831], ["C", 0.8333, 0.5, 0.4831], ["C", 0.0, 0.8333, 0.4831], ["C", 0.0, 0.3333, 0.4831], ["Si", 0.1667, 0.6667, 0.4411], ["Si", 0.3333, 0.0, 0.4411], ["Si", 0.1667, 0.1667, 0.4411], ["Si", 0.3333, 0.5, 0.4411], ["Si", 0.5, 0.8333, 0.4411], ["Si", 0.5, 0.3333, 0.4411], ["Si", 0.6667, 0.6667, 0.4411], ["Si", 0.8333, 0.0, 0.4411], ["Si", 0.6667, 0.1667, 0.4411], ["Si", 0.8333, 0.5, 0.4411], ["Si", 0.0, 0.8333, 0.4411], ["Si", 0.0, 0.3333, 0.4411], ["C", 1.0, 0.5, 0.4273], ["C", 0.1667, 0.8333, 0.4273], ["C", 0.0, 0.0, 0.4273], ["C", 0.1667, 0.3333, 0.4273], ["C", 0.3333, 0.6667, 0.4273], ["C", 0.3333, 0.1667, 0.4273], ["C", 0.5, 0.5, 0.4273], ["C", 0.6667, 0.8333, 0.4273], ["C", 0.5, 1.0, 0.4273], ["C", 0.6667, 0.3333, 0.4273], ["C", 0.8333, 0.6667, 0.4273], ["C", 0.8333, 0.1667, 0.4273], ["Si", 1.0, 0.5, 0.3852], ["Si", 0.1667, 0.8333, 0.3852], ["Si", 0.0, 0.0, 0.3852], ["Si", 0.1667, 0.3333, 0.3852], ["Si", 0.3333, 0.6667, 0.3852], ["Si", 0.3333, 0.1667, 0.3852], ["Si", 0.5, 0.5, 0.3852], ["Si", 0.6667, 0.8333, 0.3852], ["Si", 0.5, 1.0, 0.3852], ["Si", 0.6667, 0.3333, 0.3852], ["Si", 0.8333, 0.6667, 0.3852], ["Si", 0.8333, 0.1667, 0.3852], ["C", 0.1667, 0.6667, 0.3712], ["C", 0.3333, 0.0, 0.3712], ["C", 0.1667, 0.1667, 0.3712], ["C", 0.3333, 0.5, 0.3712], ["C", 0.5, 0.8333, 0.3712], ["C", 0.5, 0.3333, 0.3712], ["C", 0.6667, 0.6667, 0.3712], ["C", 0.8333, 0.0, 0.3712], ["C", 0.6667, 0.1667, 0.3712], ["C", 0.8333, 0.5, 0.3712], ["C", 0.0, 0.8333, 0.3712], ["C", 0.0, 0.3333, 0.3712], ["H", 0.1667, 0.6667, 0.3474], ["H", 0.3333, 0.0, 0.3474], ["H", 0.1667, 0.1667, 0.3474], ["H", 0.3333, 0.5, 0.3474], ["H", 0.5, 0.8333, 0.3474], ["H", 0.5, 0.3333, 0.3474], ["H", 0.6667, 0.6667, 0.3474], ["H", 0.8333, 0.0, 0.3474], ["H", 0.6667, 0.1667, 0.3474], ["H", 0.8333, 0.5, 0.3474], ["H", 0.0, 0.8333, 0.3474], ["H", 0.0, 0.3333, 0.3474], ["Si", 0.0018, 0.5011, 0.9983], ["Si", 0.163, 0.8362, 0.0], ["Si", 0.9948, 0.0004, 0.0009], ["Si", 0.1668, 0.3387, 0.9976], ["Si", 0.3331, 0.6694, 0.9999], ["Si", 0.3339, 0.1671, 0.0005], ["Si", 0.4981, 0.4979, 0.0001], ["Si", 0.6666, 0.8361, 0.0002], ["Si", 0.4958, 0.9987, 0.0021], ["Si", 0.6646, 0.3335, 0.9989], ["Si", 0.8352, 0.6673, 0.9989], ["Si", 0.8333, 0.1658, 0.0002], ["C", 0.1657, 0.6688, 0.0133], ["C", 0.3303, 0.0, 0.0148], ["C", 0.1656, 0.1698, 0.0123], ["C", 0.3329, 0.5016, 0.0133], ["C", 0.4989, 0.8332, 0.0144], ["C", 0.5005, 0.3338, 0.0146], ["C", 0.6664, 0.6665, 0.0125], ["C", 0.8312, 0.0009, 0.0153], ["C", 0.6657, 0.1676, 0.0132], ["C", 0.8332, 0.4993, 0.0126], ["C", 0.997, 0.8342, 0.0145], ["C", 0.0003, 0.3346, 0.0131], ["Si", 0.1663, 0.6669, 0.0555], ["Si", 0.3324, 0.9998, 0.0563], ["Si", 0.1664, 0.1678, 0.0553], ["Si", 0.3329, 0.5, 0.0556], ["Si", 0.4997, 0.8329, 0.0562], ["Si", 0.5005, 0.3336, 0.0561], ["Si", 0.6669, 0.6666, 0.0554], ["Si", 0.833, 0.0001, 0.0564], ["Si", 0.6668, 0.1674, 0.0557], ["Si", 0.8334, 0.4998, 0.0552], ["Si", 0.9992, 0.8332, 0.056], ["Si", 0.0005, 0.3337, 0.0554], ["C", 0.1667, 0.5, 0.0698], ["C", 0.3333, 0.8333, 0.0698], ["C", 0.1667, 1.0, 0.0698], ["C", 0.3333, 0.3333, 0.0698], ["C", 0.5, 0.6667, 0.0698], ["C", 0.5, 0.1667, 0.0698], ["C", 0.6667, 0.5, 0.0698], ["C", 0.8333, 0.8333, 0.0698], ["C", 0.6667, 1.0, 0.0698], ["C", 0.8333, 0.3333, 0.0698], ["C", 0.0, 0.6667, 0.0698], ["C", 0.0, 0.1667, 0.0698], ["Si", 0.1667, 0.5, 0.1119], ["Si", 0.3333, 0.8333, 0.1119], ["Si", 0.1667, 1.0, 0.1119], ["Si", 0.3333, 0.3333, 0.1119], ["Si", 0.5, 0.6667, 0.1119], ["Si", 0.5, 0.1667, 0.1119], ["Si", 0.6667, 0.5, 0.1119], ["Si", 0.8333, 0.8333, 0.1119], ["Si", 0.6667, 1.0, 0.1119], ["Si", 0.8333, 0.3333, 0.1119], ["Si", 0.0, 0.6667, 0.1119], ["Si", 0.0, 0.1667, 0.1119], ["C", 0.1667, 0.6667, 0.1259], ["C", 0.3333, 0.0, 0.1259], ["C", 0.1667, 0.1667, 0.1259], ["C", 0.3333, 0.5, 0.1259], ["C", 0.5, 0.8333, 0.1259], ["C", 0.5, 0.3333, 0.1259], ["C", 0.6667, 0.6667, 0.1259], ["C", 0.8333, 0.0, 0.1259], ["C", 0.6667, 0.1667, 0.1259], ["C", 0.8333, 0.5, 0.1259], ["C", 0.0, 0.8333, 0.1259], ["C", 0.0, 0.3333, 0.1259], ["Si", 0.1667, 0.6667, 0.1679], ["Si", 0.3333, 0.0, 0.1679], ["Si", 0.1667, 0.1667, 0.1679], ["Si", 0.3333, 0.5, 0.1679], ["Si", 0.5, 0.8333, 0.1679], ["Si", 0.5, 0.3333, 0.1679], ["Si", 0.6667, 0.6667, 0.1679], ["Si", 0.8333, 0.0, 0.1679], ["Si", 0.6667, 0.1667, 0.1679], ["Si", 0.8333, 0.5, 0.1679], ["Si", 0.0, 0.8333, 0.1679], ["Si", 0.0, 0.3333, 0.1679], ["C", 1.0, 0.5, 0.1817], ["C", 0.1667, 0.8333, 0.1817], ["C", 0.0, 0.0, 0.1817], ["C", 0.1667, 0.3333, 0.1817], ["C", 0.3333, 0.6667, 0.1817], ["C", 0.3333, 0.1667, 0.1817], ["C", 0.5, 0.5, 0.1817], ["C", 0.6667, 0.8333, 0.1817], ["C", 0.5, 1.0, 0.1817], ["C", 0.6667, 0.3333, 0.1817], ["C", 0.8333, 0.6667, 0.1817], ["C", 0.8333, 0.1667, 0.1817], ["Si", 1.0, 0.5, 0.2238], ["Si", 0.1667, 0.8333, 0.2238], ["Si", 0.0, 0.0, 0.2238], ["Si", 0.1667, 0.3333, 0.2238], ["Si", 0.3333, 0.6667, 0.2238], ["Si", 0.3333, 0.1667, 0.2238], ["Si", 0.5, 0.5, 0.2238], ["Si", 0.6667, 0.8333, 0.2238], ["Si", 0.5, 1.0, 0.2238], ["Si", 0.6667, 0.3333, 0.2238], ["Si", 0.8333, 0.6667, 0.2238], ["Si", 0.8333, 0.1667, 0.2238], ["C", 0.1667, 0.6667, 0.2378], ["C", 0.3333, 0.0, 0.2378], ["C", 0.1667, 0.1667, 0.2378], ["C", 0.3333, 0.5, 0.2378], ["C", 0.5, 0.8333, 0.2378], ["C", 0.5, 0.3333, 0.2378], ["C", 0.6667, 0.6667, 0.2378], ["C", 0.8333, 0.0, 0.2378], ["C", 0.6667, 0.1667, 0.2378], ["C", 0.8333, 0.5, 0.2378], ["C", 0.0, 0.8333, 0.2378], ["C", 0.0, 0.3333, 0.2378], ["H", 0.1667, 0.6667, 0.2616], ["H", 0.3333, 0.0, 0.2616], ["H", 0.1667, 0.1667, 0.2616], ["H", 0.3333, 0.5, 0.2616], ["H", 0.5, 0.8333, 0.2616], ["H", 0.5, 0.3333, 0.2616], ["H", 0.6667, 0.6667, 0.2616], ["H", 0.8333, 0.0, 0.2616], ["H", 0.6667, 0.1667, 0.2616], ["H", 0.8333, 0.5, 0.2616], ["H", 0.0, 0.8333, 0.2616], ["H", 0.0, 0.3333, 0.2616], ["O", 0.4893, 0.4763, 0.9635], ["O", 0.2068, 0.9109, 0.8707], ["O", 0.6282, 0.4642, 0.9114], ["Ta", 0.6249, 0.0068, 0.7484], ["Y", 0.0321, 0.7561, 0.7346], ["Y", 0.3054, 0.3943, 0.679], ["O", 0.5255, 0.1225, 0.7472], ["O", 0.4023, 0.4382, 0.8248], ["Ta", 0.8306, 0.3887, 0.8492], ["Ta", 0.6877, 0.8426, 0.8354], ["Y", 0.3244, 0.0282, 0.6765], ["O", 0.7757, 0.3541, 0.8871], ["O", 0.0109, 0.5013, 0.962], ["O", 0.0895, 0.5323, 0.9048], ["O", 0.2996, 0.6641, 0.6475], ["O", 0.4261, 0.5598, 0.7145], ["O", 0.1486, 0.0129, 0.9184], ["O", 0.9981, 0.5241, 0.6439], ["O", 0.6761, 0.4375, 0.8328], ["Ta", 0.9913, 0.3534, 0.7207], ["Ta", 0.3465, 0.8174, 0.8032], ["O", 0.7211, 0.6902, 0.6968], ["O", 0.6524, 0.8418, 0.74], ["Ta", 0.5989, 0.6476, 0.734], ["Ta", 0.2607, 0.0992, 0.8844], ["Ta", 0.4648, 0.2559, 0.7387], ["O", 0.9893, 0.9372, 0.7043], ["O", 0.331, 0.6701, 0.9632], ["O", 0.3054, 0.2767, 0.7599], ["O", 0.9724, 0.9892, 0.9645], ["O", 0.6357, 0.9854, 0.9168], ["O", 0.6669, 0.1924, 0.8339], ["Ta", 0.5206, 0.2176, 0.8203], ["Y", 0.8526, 0.4885, 0.9276], ["Ta", 0.456, 0.9592, 0.9255], ["O", 0.8079, 0.1544, 0.6452], ["O", 0.8872, 0.0458, 0.8228], ["O", 0.4163, 0.2207, 0.8539], ["Ta", 0.851, 0.8366, 0.6694], ["O", 0.1755, 0.366, 0.9608], ["Ta", 0.9458, 0.1338, 0.8659], ["O", 0.6732, 0.8532, 0.9645], ["O", 0.8537, 0.6715, 0.9622], ["O", 0.8453, 0.86, 0.9182], ["O", 0.6149, 0.6964, 0.8624], ["O", 0.3487, 0.5295, 0.9075], ["O", 0.9201, 0.3508, 0.8043], ["O", 0.1724, 0.8337, 0.6452], ["O", 0.306, 0.1984, 0.7075], ["O", 0.5245, 0.558, 0.773], ["O", 0.3113, 0.7869, 0.9088], ["Ta", 0.1161, 0.0972, 0.7316], ["O", 0.833, 0.3301, 0.6949], ["O", 0.959, 0.6404, 0.6917], ["O", 0.086, 0.3735, 0.7611], ["O", 0.9806, 0.5853, 0.8531], ["O", 0.3203, 0.1743, 0.6451], ["O", 0.3947, 0.0171, 0.81], ["O", 0.4779, 0.988, 0.966], ["Ta", 0.2201, 0.5258, 0.9338], ["O", 0.7137, 0.0436, 0.7865], ["O", 0.7538, 0.9752, 0.8685], ["O", 0.156, 0.7393, 0.7835], ["O", 0.9882, 0.0739, 0.7622], ["O", 0.1412, 0.5074, 0.6963], ["Ta", 0.049, 0.5264, 0.7824], ["O", 0.5021, 0.491, 0.6483], ["O", 0.9417, 0.1467, 0.9081], ["O", 0.1235, 0.1306, 0.8645], ["Y", 0.7291, 0.4843, 0.6809], ["O", 0.7042, 0.8474, 0.6475], ["O", 0.3527, 0.1771, 0.9647], ["O", 0.8867, 0.5601, 0.7933], ["O", 0.8353, 0.6814, 0.6448], ["O", 0.5178, 0.8206, 0.8198], ["Ta", 0.0003, 0.8451, 0.9366], ["O", 0.5953, 0.4368, 0.7245], ["O", 0.5603, 0.3307, 0.7827], ["O", 0.7876, 0.6609, 0.7541], ["O", 0.9982, 0.7136, 0.9079], ["O", 0.4458, 0.1155, 0.9106], ["O", 0.9601, 0.307, 0.8567], ["O", 0.6577, 0.3372, 0.9615], ["O", 0.9925, 0.5267, 0.7426], ["Ta", 0.1389, 0.6591, 0.6731], ["O", 0.1261, 0.2686, 0.8071], ["O", 0.1493, 0.8478, 0.9641], ["O", 0.6461, 0.028, 0.7035], ["O", 0.2626, 0.7303, 0.8435], ["Ta", 0.7118, 0.5631, 0.7918], ["O", 0.4419, 0.8639, 0.7659], ["O", 0.1546, 0.3315, 0.6448], ["Ta", 0.8068, 0.0001, 0.9359], ["Ta", 0.2985, 0.4146, 0.7915], ["O", 0.2278, 0.8155, 0.7013], ["O", 0.1844, 0.9823, 0.7465], ["Ta", 0.9251, 0.1761, 0.7877], ["O", 0.5053, 0.0255, 0.6471], ["O", 0.6821, 0.3295, 0.6444], ["O", 0.5415, 0.2119, 0.6934], ["O", 0.8341, 0.195, 0.7453], ["O", 0.7548, 0.7331, 0.812], ["O", 0.2559, 0.5762, 0.7945], ["O", 0.9962, 0.9835, 0.6444], ["Ta", 0.1492, 0.7087, 0.8769], ["Ta", 0.6762, 0.1614, 0.6741], ["O", 0.0807, 0.2443, 0.709], ["Y", 0.4847, 0.4743, 0.8734], ["Ta", 0.4858, 0.3327, 0.938], ["O", 0.8336, 0.1516, 0.9641], ["O", 0.3466, 0.2878, 0.9069]]}, "structure_after_r2scan": {"lattice_angstrom": [[9.228, 5.328, 0.0], [-9.228, 5.328, 0.0], [0.0, 0.0, 44.998]], "sites_fractional": [["Si", 0.9983, 0.5001, 0.6085], ["Si", 0.1668, 0.8296, 0.6086], ["Si", 0.0022, 0.9996, 0.6078], ["Si", 0.1633, 0.332, 0.6092], ["Si", 0.3288, 0.6623, 0.61], ["Si", 0.3311, 0.1685, 0.6095], ["Si", 0.4998, 0.4967, 0.6109], ["Si", 0.6706, 0.8332, 0.6098], ["Si", 0.5, 0.0008, 0.6094], ["Si", 0.666, 0.3285, 0.6089], ["Si", 0.8343, 0.6666, 0.607], ["Si", 0.8316, 0.1641, 0.6083], ["C", 0.1662, 0.6647, 0.5943], ["C", 0.3328, 0.9998, 0.5959], ["C", 0.1655, 0.1663, 0.5947], ["C", 0.3339, 0.4993, 0.5959], ["C", 0.5005, 0.8318, 0.5976], ["C", 0.5006, 0.3318, 0.5956], ["C", 0.6659, 0.6656, 0.5957], ["C", 0.8342, 0.9988, 0.595], ["C", 0.6654, 0.1636, 0.5944], ["C", 0.8309, 0.4984, 0.595], ["C", 0.0016, 0.8322, 0.5945], ["C", 0.997, 0.3324, 0.5952], ["Si", 0.1666, 0.6661, 0.5529], ["Si", 0.3334, 0.0002, 0.5535], ["Si", 0.1665, 0.1667, 0.5531], ["Si", 0.3335, 0.4999, 0.5537], ["Si", 0.5002, 0.8328, 0.5539], ["Si", 0.4999, 0.3331, 0.5535], ["Si", 0.6659, 0.6662, 0.5533], ["Si", 0.8334, 0.9998, 0.553], ["Si", 0.666, 0.1661, 0.5529], ["Si", 0.8326, 0.4995, 0.5529], ["Si", 0.0007, 0.8332, 0.5527], ["Si", 0.9994, 0.3332, 0.5532], ["C", 0.1667, 0.5, 0.5392], ["C", 0.3333, 0.8333, 0.5392], ["C", 0.1667, 1.0, 0.5392], ["C", 0.3333, 0.3333, 0.5392], ["C", 0.5, 0.6667, 0.5392], ["C", 0.5, 0.1667, 0.5392], ["C", 0.6667, 0.5, 0.5392], ["C", 0.8333, 0.8333, 0.5392], ["C", 0.6667, 1.0, 0.5392], ["C", 0.8333, 0.3333, 0.5392], ["C", 0.0, 0.6667, 0.5392], ["C", 0.0, 0.1667, 0.5392], ["Si", 0.1667, 0.5, 0.4971], ["Si", 0.3333, 0.8333, 0.4971], ["Si", 0.1667, 1.0, 0.4971], ["Si", 0.3333, 0.3333, 0.4971], ["Si", 0.5, 0.6667, 0.4971], ["Si", 0.5, 0.1667, 0.4971], ["Si", 0.6667, 0.5, 0.4971], ["Si", 0.8333, 0.8333, 0.4971], ["Si", 0.6667, 1.0, 0.4971], ["Si", 0.8333, 0.3333, 0.4971], ["Si", 0.0, 0.6667, 0.4971], ["Si", 0.0, 0.1667, 0.4971], ["C", 0.1667, 0.6667, 0.4831], ["C", 0.3333, 0.0, 0.4831], ["C", 0.1667, 0.1667, 0.4831], ["C", 0.3333, 0.5, 0.4831], ["C", 0.5, 0.8333, 0.4831], ["C", 0.5, 0.3333, 0.4831], ["C", 0.6667, 0.6667, 0.4831], ["C", 0.8333, 0.0, 0.4831], ["C", 0.6667, 0.1667, 0.4831], ["C", 0.8333, 0.5, 0.4831], ["C", 0.0, 0.8333, 0.4831], ["C", 0.0, 0.3333, 0.4831], ["Si", 0.1667, 0.6667, 0.4411], ["Si", 0.3333, 0.0, 0.4411], ["Si", 0.1667, 0.1667, 0.4411], ["Si", 0.3333, 0.5, 0.4411], ["Si", 0.5, 0.8333, 0.4411], ["Si", 0.5, 0.3333, 0.4411], ["Si", 0.6667, 0.6667, 0.4411], ["Si", 0.8333, 0.0, 0.4411], ["Si", 0.6667, 0.1667, 0.4411], ["Si", 0.8333, 0.5, 0.4411], ["Si", 0.0, 0.8333, 0.4411], ["Si", 0.0, 0.3333, 0.4411], ["C", 1.0, 0.5, 0.4273], ["C", 0.1667, 0.8333, 0.4273], ["C", 0.0, 0.0, 0.4273], ["C", 0.1667, 0.3333, 0.4273], ["C", 0.3333, 0.6667, 0.4273], ["C", 0.3333, 0.1667, 0.4273], ["C", 0.5, 0.5, 0.4273], ["C", 0.6667, 0.8333, 0.4273], ["C", 0.5, 1.0, 0.4273], ["C", 0.6667, 0.3333, 0.4273], ["C", 0.8333, 0.6667, 0.4273], ["C", 0.8333, 0.1667, 0.4273], ["Si", 1.0, 0.5, 0.3852], ["Si", 0.1667, 0.8333, 0.3852], ["Si", 0.0, 0.0, 0.3852], ["Si", 0.1667, 0.3333, 0.3852], ["Si", 0.3333, 0.6667, 0.3852], ["Si", 0.3333, 0.1667, 0.3852], ["Si", 0.5, 0.5, 0.3852], ["Si", 0.6667, 0.8333, 0.3852], ["Si", 0.5, 1.0, 0.3852], ["Si", 0.6667, 0.3333, 0.3852], ["Si", 0.8333, 0.6667, 0.3852], ["Si", 0.8333, 0.1667, 0.3852], ["C", 0.1667, 0.6667, 0.3712], ["C", 0.3333, 0.0, 0.3712], ["C", 0.1667, 0.1667, 0.3712], ["C", 0.3333, 0.5, 0.3712], ["C", 0.5, 0.8333, 0.3712], ["C", 0.5, 0.3333, 0.3712], ["C", 0.6667, 0.6667, 0.3712], ["C", 0.8333, 0.0, 0.3712], ["C", 0.6667, 0.1667, 0.3712], ["C", 0.8333, 0.5, 0.3712], ["C", 0.0, 0.8333, 0.3712], ["C", 0.0, 0.3333, 0.3712], ["H", 0.1667, 0.6667, 0.3474], ["H", 0.3333, 0.0, 0.3474], ["H", 0.1667, 0.1667, 0.3474], ["H", 0.3333, 0.5, 0.3474], ["H", 0.5, 0.8333, 0.3474], ["H", 0.5, 0.3333, 0.3474], ["H", 0.6667, 0.6667, 0.3474], ["H", 0.8333, 0.0, 0.3474], ["H", 0.6667, 0.1667, 0.3474], ["H", 0.8333, 0.5, 0.3474], ["H", 0.0, 0.8333, 0.3474], ["H", 0.0, 0.3333, 0.3474], ["Si", 0.0018, 0.4998, 0.9985], ["Si", 0.165, 0.8354, 0.0001], ["Si", 0.9961, 0.9987, 0.0006], ["Si", 0.1673, 0.339, 0.9986], ["Si", 0.3356, 0.6717, 0.9992], ["Si", 0.3357, 0.1689, 0.9999], ["Si", 0.5002, 0.5021, 0.0014], ["Si", 0.6675, 0.8349, 0.001], ["Si", 0.4983, 1.0, 0.0015], ["Si", 0.6654, 0.3342, 0.9998], ["Si", 0.8362, 0.6661, 0.9998], ["Si", 0.8341, 0.1639, 0.9995], ["C", 0.1674, 0.6682, 0.013], ["C", 0.3324, 0.0014, 0.0142], ["C", 0.1665, 0.169, 0.012], ["C", 0.3339, 0.5038, 0.0136], ["C", 0.5, 0.834, 0.0144], ["C", 0.501, 0.3353, 0.0146], ["C", 0.6687, 0.6673, 0.0135], ["C", 0.8331, 0.0005, 0.0152], ["C", 0.6674, 0.1681, 0.0129], ["C", 0.834, 0.4987, 0.0132], ["C", 0.9993, 0.834, 0.0145], ["C", 0.9995, 0.3329, 0.0132], ["Si", 0.1668, 0.6667, 0.0554], ["Si", 0.3327, 0.0001, 0.056], ["Si", 0.1665, 0.1672, 0.0552], ["Si", 0.333, 0.5009, 0.0557], ["Si", 0.4995, 0.8329, 0.0561], ["Si", 0.5004, 0.3336, 0.0562], ["Si", 0.6674, 0.6668, 0.0558], ["Si", 0.8334, 0.0002, 0.0563], ["Si", 0.6672, 0.1673, 0.0556], ["Si", 0.8334, 0.4995, 0.0555], ["Si", 0.9996, 0.8332, 0.0561], ["Si", 0.9999, 0.333, 0.0554], ["C", 0.1667, 0.5, 0.0698], ["C", 0.3333, 0.8333, 0.0698], ["C", 0.1667, 1.0, 0.0698], ["C", 0.3333, 0.3333, 0.0698], ["C", 0.5, 0.6667, 0.0698], ["C", 0.5, 0.1667, 0.0698], ["C", 0.6667, 0.5, 0.0698], ["C", 0.8333, 0.8333, 0.0698], ["C", 0.6667, 1.0, 0.0698], ["C", 0.8333, 0.3333, 0.0698], ["C", 0.0, 0.6667, 0.0698], ["C", 0.0, 0.1667, 0.0698], ["Si", 0.1667, 0.5, 0.1119], ["Si", 0.3333, 0.8333, 0.1119], ["Si", 0.1667, 1.0, 0.1119], ["Si", 0.3333, 0.3333, 0.1119], ["Si", 0.5, 0.6667, 0.1119], ["Si", 0.5, 0.1667, 0.1119], ["Si", 0.6667, 0.5, 0.1119], ["Si", 0.8333, 0.8333, 0.1119], ["Si", 0.6667, 1.0, 0.1119], ["Si", 0.8333, 0.3333, 0.1119], ["Si", 0.0, 0.6667, 0.1119], ["Si", 0.0, 0.1667, 0.1119], ["C", 0.1667, 0.6667, 0.1259], ["C", 0.3333, 0.0, 0.1259], ["C", 0.1667, 0.1667, 0.1259], ["C", 0.3333, 0.5, 0.1259], ["C", 0.5, 0.8333, 0.1259], ["C", 0.5, 0.3333, 0.1259], ["C", 0.6667, 0.6667, 0.1259], ["C", 0.8333, 0.0, 0.1259], ["C", 0.6667, 0.1667, 0.1259], ["C", 0.8333, 0.5, 0.1259], ["C", 0.0, 0.8333, 0.1259], ["C", 0.0, 0.3333, 0.1259], ["Si", 0.1667, 0.6667, 0.1679], ["Si", 0.3333, 0.0, 0.1679], ["Si", 0.1667, 0.1667, 0.1679], ["Si", 0.3333, 0.5, 0.1679], ["Si", 0.5, 0.8333, 0.1679], ["Si", 0.5, 0.3333, 0.1679], ["Si", 0.6667, 0.6667, 0.1679], ["Si", 0.8333, 0.0, 0.1679], ["Si", 0.6667, 0.1667, 0.1679], ["Si", 0.8333, 0.5, 0.1679], ["Si", 0.0, 0.8333, 0.1679], ["Si", 0.0, 0.3333, 0.1679], ["C", 1.0, 0.5, 0.1817], ["C", 0.1667, 0.8333, 0.1817], ["C", 0.0, 0.0, 0.1817], ["C", 0.1667, 0.3333, 0.1817], ["C", 0.3333, 0.6667, 0.1817], ["C", 0.3333, 0.1667, 0.1817], ["C", 0.5, 0.5, 0.1817], ["C", 0.6667, 0.8333, 0.1817], ["C", 0.5, 1.0, 0.1817], ["C", 0.6667, 0.3333, 0.1817], ["C", 0.8333, 0.6667, 0.1817], ["C", 0.8333, 0.1667, 0.1817], ["Si", 1.0, 0.5, 0.2238], ["Si", 0.1667, 0.8333, 0.2238], ["Si", 0.0, 0.0, 0.2238], ["Si", 0.1667, 0.3333, 0.2238], ["Si", 0.3333, 0.6667, 0.2238], ["Si", 0.3333, 0.1667, 0.2238], ["Si", 0.5, 0.5, 0.2238], ["Si", 0.6667, 0.8333, 0.2238], ["Si", 0.5, 1.0, 0.2238], ["Si", 0.6667, 0.3333, 0.2238], ["Si", 0.8333, 0.6667, 0.2238], ["Si", 0.8333, 0.1667, 0.2238], ["C", 0.1667, 0.6667, 0.2378], ["C", 0.3333, 0.0, 0.2378], ["C", 0.1667, 0.1667, 0.2378], ["C", 0.3333, 0.5, 0.2378], ["C", 0.5, 0.8333, 0.2378], ["C", 0.5, 0.3333, 0.2378], ["C", 0.6667, 0.6667, 0.2378], ["C", 0.8333, 0.0, 0.2378], ["C", 0.6667, 0.1667, 0.2378], ["C", 0.8333, 0.5, 0.2378], ["C", 0.0, 0.8333, 0.2378], ["C", 0.0, 0.3333, 0.2378], ["H", 0.1667, 0.6667, 0.2616], ["H", 0.3333, 0.0, 0.2616], ["H", 0.1667, 0.1667, 0.2616], ["H", 0.3333, 0.5, 0.2616], ["H", 0.5, 0.8333, 0.2616], ["H", 0.5, 0.3333, 0.2616], ["H", 0.6667, 0.6667, 0.2616], ["H", 0.8333, 0.0, 0.2616], ["H", 0.6667, 0.1667, 0.2616], ["H", 0.8333, 0.5, 0.2616], ["H", 0.0, 0.8333, 0.2616], ["H", 0.0, 0.3333, 0.2616], ["O", 0.497, 0.4966, 0.9645], ["O", 0.1894, 0.8699, 0.8703], ["O", 0.6458, 0.4653, 0.9123], ["Ta", 0.6329, 0.9802, 0.7472], ["Y", 0.0476, 0.736, 0.7361], ["Y", 0.3144, 0.3667, 0.6761], ["O", 0.5382, 0.0998, 0.748], ["O", 0.4158, 0.3974, 0.8218], ["Ta", 0.8278, 0.3502, 0.8497], ["Ta", 0.6862, 0.8026, 0.8365], ["Y", 0.3197, 0.0098, 0.6753], ["O", 0.7614, 0.3149, 0.887], ["O", 0.0086, 0.4972, 0.9624], ["O", 0.0752, 0.4889, 0.9038], ["O", 0.3055, 0.6587, 0.6464], ["O", 0.4329, 0.5291, 0.7131], ["O", 0.1431, 0.9953, 0.9177], ["O", 0.9956, 0.516, 0.6446], ["O", 0.6735, 0.4044, 0.834], ["Ta", 0.9963, 0.3319, 0.72], ["Ta", 0.3539, 0.7883, 0.8022], ["O", 0.7328, 0.6732, 0.6963], ["O", 0.6535, 0.813, 0.7376], ["Ta", 0.605, 0.6198, 0.7322], ["Ta", 0.2691, 0.0628, 0.8855], ["Ta", 0.4761, 0.2306, 0.7363], ["O", 0.993, 0.9243, 0.7032], ["O", 0.3412, 0.6834, 0.9616], ["O", 0.3167, 0.2528, 0.7588], ["O", 0.9731, 0.9812, 0.9642], ["O", 0.628, 0.9445, 0.9162], ["O", 0.6705, 0.1627, 0.8308], ["Ta", 0.5217, 0.1855, 0.8178], ["Y", 0.8533, 0.4631, 0.927], ["Ta", 0.4453, 0.8943, 0.9291], ["O", 0.8099, 0.1462, 0.6446], ["O", 0.8937, 0.0268, 0.8225], ["O", 0.4195, 0.1777, 0.8525], ["Ta", 0.847, 0.83, 0.6688], ["O", 0.1767, 0.3685, 0.9623], ["Ta", 0.9584, 0.1049, 0.8652], ["O", 0.6709, 0.8432, 0.9652], ["O", 0.855, 0.665, 0.9634], ["O", 0.8406, 0.8376, 0.9197], ["O", 0.5892, 0.649, 0.8606], ["O", 0.3456, 0.4848, 0.9114], ["O", 0.9298, 0.3218, 0.8038], ["O", 0.1711, 0.8223, 0.6453], ["O", 0.312, 0.1827, 0.7064], ["O", 0.5353, 0.536, 0.7715], ["O", 0.2979, 0.7235, 0.9081], ["Ta", 0.1231, 0.0773, 0.7299], ["O", 0.8344, 0.3108, 0.695], ["O", 0.9776, 0.632, 0.6932], ["O", 0.0948, 0.3501, 0.7599], ["O", 0.9696, 0.5502, 0.8542], ["O", 0.3222, 0.1713, 0.6456], ["O", 0.3958, 0.985, 0.8082], ["O", 0.4886, 0.9923, 0.9653], ["Ta", 0.2223, 0.5165, 0.9322], ["O", 0.7232, 0.0055, 0.7844], ["O", 0.7774, 0.9265, 0.8692], ["O", 0.1618, 0.7117, 0.7821], ["O", 0.0013, 0.0498, 0.7621], ["O", 0.1431, 0.4886, 0.6959], ["Ta", 0.0574, 0.4981, 0.7821], ["O", 0.5021, 0.4894, 0.6469], ["O", 0.9379, 0.1229, 0.9071], ["O", 0.1383, 0.1119, 0.8651], ["Y", 0.7605, 0.4824, 0.6801], ["O", 0.6991, 0.8372, 0.6472], ["O", 0.3593, 0.1878, 0.9639], ["O", 0.8909, 0.5275, 0.794], ["O", 0.8404, 0.6785, 0.6447], ["O", 0.5253, 0.8055, 0.8209], ["Ta", 0.9977, 0.8243, 0.9366], ["O", 0.61, 0.4132, 0.723], ["O", 0.5747, 0.3106, 0.7813], ["O", 0.7995, 0.6373, 0.7539], ["O", 0.0003, 0.6896, 0.9095], ["O", 0.4131, 0.0194, 0.9073], ["O", 0.9588, 0.2748, 0.8569], ["O", 0.6557, 0.3401, 0.9621], ["O", 0.9957, 0.4996, 0.7428], ["Ta", 0.1525, 0.6456, 0.6729], ["O", 0.1363, 0.2433, 0.806], ["O", 0.1536, 0.8413, 0.9639], ["O", 0.6612, 0.0102, 0.7021], ["O", 0.2554, 0.6963, 0.8424], ["Ta", 0.7192, 0.5348, 0.7903], ["O", 0.4486, 0.8357, 0.7651], ["O", 0.1568, 0.329, 0.6446], ["Ta", 0.8092, 0.985, 0.9364], ["Ta", 0.3077, 0.3846, 0.7899], ["O", 0.2474, 0.7999, 0.7003], ["O", 0.2009, 0.9657, 0.7429], ["Ta", 0.9321, 0.1484, 0.7869], ["O", 0.5053, 0.0147, 0.6467], ["O", 0.6777, 0.3172, 0.6453], ["O", 0.5342, 0.1752, 0.6952], ["O", 0.8409, 0.1709, 0.7449], ["O", 0.7586, 0.7, 0.813], ["O", 0.2652, 0.5491, 0.7939], ["O", 0.993, 0.9778, 0.6445], ["Ta", 0.1436, 0.6743, 0.8759], ["Ta", 0.6769, 0.1424, 0.6737], ["O", 0.0844, 0.2228, 0.7082], ["Y", 0.5151, 0.425, 0.8691], ["Ta", 0.4969, 0.3539, 0.9402], ["O", 0.833, 0.1432, 0.9633], ["O", 0.3823, 0.2575, 0.9052]]}, "definitions": "The barrier for holes is the channel's valence edge less the insulator's, and that for electrons is the insulator's conduction edge less the channel's. By our own rule, the glass's valence edge passes over one filled level for every 20 anions, which in oxides usually puts it 0.2 to 0.7 eV under the highest, and with nitrogen can put it further. Its conduction edge passes over up to as many empty levels that are spread over fewer than ten atoms.", "run_times": ["r²SCAN and HSE06 on the channel's crystal (8 atoms): 8 s on 16 vCPUs (Intel Xeon).", "melt, quench and vibrations of the glass with PET-MAD, 6 runs (99 atoms): 1,159 to 2,492 s each on 4 vCPUs (AMD EPYC, Intel Xeon).", "r²SCAN relaxation of the glass in the DFT code, 6 runs (99 atoms): 208 to 518 s each on 16 vCPUs (AMD EPYC, Intel Xeon).", "levels of the glass in the DFT code, once with HSE06 and twice with dielectric-dependent PBE0, 6 runs (99 atoms): 199 to 825 s each on 16 vCPUs (AMD EPYC, Intel Xeon).", "melt and quench of the insulator on the channel with PET-MAD, 10 runs (279 atoms): 1,349 to 1,879 s each on 16 vCPUs (AMD EPYC).", "r²SCAN relaxation of the stack in the DFT code, 10 runs (375 atoms): 204 to 418 s each on 16 vCPUs (AMD EPYC, Intel Xeon)."]}